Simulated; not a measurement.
{"formula": "Ca2Ir2Ga", "space_group": "C2/c", "property": "electric field gradients and quadrupole couplings", "method": {"name": "r²SCAN", "program": "dft", "known_error": "These runs use's own PAW data, which differ from the ground state's."}, "notes": ["The gradients are for atoms at rest. Vzz is the tensor's principal value of largest size. A coupling is the size of eQVzz/h, for the isotope's tabulated quadrupole moment Q (Stone, IAEA, INDC(NDS)-0833, 2021).", "Spin–orbit coupling is left out, which can move the gradients at and beside Ir. In our tests it moved some heavy elements' by next to nothing, and Bi's in Bi₂Se₃ by over half."], "caution": "Some of these results are doubtful; see the notes after them.", "structure": {"cell": {"a": 9.893, "b": 5.685, "c": 7.564, "beta": 102.05}, "sites": [["Ca", "8f", 0.1463, 0.1398, 0.143], ["Ir", "8f", 0.1383, 0.3521, 0.51], ["Ga", "4e", 0, 0.5894, 0.25]], "relaxed_in": "r²SCAN", "starting_structure": "a calculated one from the Alexandria database"}, "values": {"sites": {"Ca": {"Vzz_1e21_V_per_m2": 3.93, "asymmetry": 0.74, "isotope": "43Ca", "quadrupole_coupling_size_MHz": 3.88, "highest_NQR_line_MHz": 0.782}, "Ir": {"Vzz_1e21_V_per_m2": -29.0, "asymmetry": 0.39, "Vzz_axis": "towards a neighbouring Ir", "isotope": "191Ir", "quadrupole_coupling_size_MHz": 573, "highest_NQR_line_MHz": 293}, "Ga": {"Vzz_1e21_V_per_m2": -9.87, "asymmetry": 0.66, "isotope": "69Ga", "quadrupole_coupling_size_MHz": 40.8, "highest_NQR_line_MHz": 21.8}}}, "ground_state": {"method": "r²SCAN", "program": "dft", "energy_above_hull_meV_per_atom": 0, "magnetic_order": "none"}, "notes_on_the_results": {"notes": ["By Löwdin's projections in the DFT code, Ir's d orbitals hold 8.21 electrons, and dxy + dx²−y² − (dxz + dyz)/2 − dz² is +0.28, with z along the axis of Vzz. These counts move charge from anions to cations, so they compare only between sites with like neighbours, and to about 0.03 electron. A positive imbalance makes Vzz more positive, but uneven p orbitals, which aren't counted, often outweigh it.", "The gradient at Ir is less sure than the known error says.", "At Ca and Ga, a coarser mesh of k-points may change the gradient by up to a quarter, or by 0.04 × 10²¹ V/m² where it is small."]}, "run_times": {"this_property": ["r²SCAN single point with electric field gradients (10 atoms, 2,025 k-points): 94 s on 16 vCPUs (Intel Xeon).", "r²SCAN single point with electric field gradients on a coarser k-mesh as a check (10 atoms, 968 k-points): 2.5 min on 4 vCPUs (Intel Xeon).", "r²SCAN single point (10 atoms, 450 k-points): 20 s on 16 vCPUs (AMD EPYC).", "Together these used 40 vCPU-minutes."]}}